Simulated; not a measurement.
{"formula": "Rb2SeO4", "space_group": "Pnma", "property": "elastic stiffness", "method": {"name": "r²SCAN, from the stresses under strains of about 1% with the atoms relaxed, at 0 K", "program": "dft", "known_error": "In our tests of r²SCAN on semiconductors and insulators without moments, the bulk modulus was typically 6% from the measured one (167 crystals), and the shear modulus 4%, mostly too high (57)."}, "notes": ["The constants are the independent ones, in Voigt's notation, with x along a and y in the plane of a and b.", "The first three moduli are a polycrystal's, as Hill's means of Reuss's and Voigt's bounds, and they give the sound speeds and the Debye temperature. The hydrostatic bulk modulus is a single crystal's, in the limit of zero pressure. The minimum conductivity is Cahill's estimate of what vibrations alone would carry in the same solid fully disordered, at high temperature, and isn't the crystal's.", "An elastically stable crystal can still have unstable vibrations.", "The remaining notes are on the crystal's structure and ground state.", "The gap in r²SCAN is typically 20 to 30% too narrow, by our tests."], "caution": "The crystal's structure or ground state is in some doubt; see the notes after the results.", "structure": {"cell": {"a": 7.99, "b": 6.145, "c": 10.8}, "sites": [["Rb", "4c", 0.0107, 0.25, 0.2038], ["Rb", "4c", 0.3304, 0.25, 0.9111], ["Se", "4c", 0.2702, 0.25, 0.5791], ["O", "4c", 0.2001, 0.25, 0.435], ["O", "4c", 0.4759, 0.25, 0.5826], ["O", "8d", 0.1979, 0.0308, 0.6494]], "relaxed_in": "r²SCAN", "starting_structure": "a measured one from the Crystallography Open Database"}, "values": {"bulk_modulus_GPa": 27.2, "shear_modulus_GPa": 13.4, "young_modulus_GPa": 34.5, "poisson_ratio": 0.29, "elastically_stable": true, "elastic_constants_GPa": {"C11": 51.5, "C12": 18.3, "C13": 17.4, "C22": 42.1, "C23": 16.8, "C33": 46.6, "C44": 9.1, "C55": 15.7, "C66": 14.2}, "density_g_per_cm3": 3.93, "hydrostatic_bulk_modulus_GPa": 27.1, "bulk_modulus_bounds_GPa": [27.1, 27.2], "shear_modulus_bounds_GPa": [13.1, 13.6], "universal_anisotropy_index": 0.21, "bulk_over_shear_modulus": 2.03, "young_moduli_along_x_y_z_GPa": [41.0, 32.8, 37.6], "linear_compressibilities_along_x_y_z_per_TPa": [10.1, 14.4, 12.5], "longitudinal_sound_speed_km_per_s": 3.38, "transverse_sound_speed_km_per_s": 1.84, "mean_sound_speed_km_per_s": 2.06, "debye_temperature_K": 230, "minimum_lattice_thermal_conductivity_W_per_m_K": 0.55}, "measured": ["Measured: density 3.9 g/cm³ (orthorhombic, 273 K).", "Measured: density 3.9 g/cm³ (rhombic)."], "ground_state": {"method": "r²SCAN", "program": "dft", "energy_above_hull_meV_per_atom": 0, "magnetic_order": "none"}, "notes_on_the_results": {"notes": ["The remaining notes are on the crystal's structure and ground state.", "Learned potentials relaxed some other structures of this formula and put them higher, and DFT didn't calculate them, so one may still be lower."]}, "run_times": {"this_property": ["r²SCAN relaxation in a fixed cell for the elastic constants, 7 runs (28 atoms, 36 k-points): from 37 s to 77 s (both of those: 4 steps) on 4 vCPUs (Intel Xeon), summing to 6.0 min."]}}